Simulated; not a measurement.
{"formula": "K2CeTe3O12", "space_group": "R-3m", "property": "effective masses", "method": {"name": "r²SCAN without spin–orbit coupling or phonons, as the bare bands' conductivity masses, averaged over each edge's carriers at 300 K", "program": "The DFT code and BoltzTraP2 26.3.1", "known_error": "We have no test on f bands, whose masses depend strongly on the functional."}, "notes": ["A carrier's mass is the harmonic mean over directions.", "The distance to the next band is the least at one k-point, among the states within 0.1 eV of the edge.", "Coordinates of k are in the reciprocal axes of the conventional cell.", "The remaining notes are on the crystal's structure and ground state.", "The gap in r²SCAN is typically 20 to 30% too narrow, by our tests."], "caution": "Some of these results are doubtful; see the notes after them.", "values": {"electron_mass_mₑ": 1.7, "electron_masses_by_direction_mₑ": {"in the ab plane": 1.7, "along c": 1.9}, "electron_density_of_states_mass_mₑ": 1.7, "effective_density_of_conduction_states_at_300_K_per_cm3": 5.5e+19, "conduction_bottom_at": "zone-boundary point k = (0, 0, 1.5)", "distance_to_the_next_conduction_band_eV": 0.15, "hole_mass_mₑ": 2.3, "hole_masses_by_direction_mₑ": {"in the ab plane": 3.9, "along c": 1.3}, "hole_density_of_states_mass_mₑ": 6.3, "effective_density_of_valence_states_at_300_K_per_cm3": 4e+20, "valence_top_at": "zone-boundary point k = (0, 0.5, 1)", "distance_to_the_next_valence_band_eV": 0.0}, "structure": {"cell": {"a": 7.256, "c": 19.192}, "sites": [["K", "6c", 0, 0, 0.3964], ["Ce", "3a", 0, 0, 0], ["Te", "9d", 0.5, 0, 0.5], ["O", "18h", 0.1329, 0.8671, 0.1834], ["O", "18h", 0.1395, 0.8605, 0.9294]], "relaxed_in": "r²SCAN", "starting_structure": "a calculated one from the Alexandria database"}, "ground_state": {"method": "r²SCAN", "program": "dft", "energy_above_hull_meV_per_atom": 41, "magnetic_order": "none"}, "notes_on_the_results": {"notes": ["The conduction band may be cerium's 4f, which r²SCAN misplaces.", "The remaining notes are on the crystal's structure and ground state.", "The crystal lies 41 meV per atom above another structure of this formula, one built by analogy with a form of K₂ThTe₃O₁₂, in space group Pnma."]}, "run_times": {"this_property": ["r²SCAN single point with band energies (18 atoms, 50 k-points, bands at 32 k-points): 23 s on 4 vCPUs (Intel Xeon).", "r²SCAN single point with band energies, 4 runs (18 atoms, 50 k-points): from 24 s (bands at 189 k-points) to 55 s (bands at 320 k-points) on 16 vCPUs (Intel Xeon), summing to 2.3 min.", "BoltzTraP2, band interpolation and Boltzmann transport (18 atoms, 7 bands, 407 irreducible k-points): 6 s on 4 vCPUs (Intel Xeon).", "Together these used 39 vCPU-minutes."]}}